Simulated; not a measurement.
{"property": "hyperfine couplings of a paramagnetic defect, as ESR and ENDOR would see them", "host": "SiGe, ordered as zinc blende (the real alloy is random)", "formula": "SiGe", "defect": "Sn on a site of Ge next to a vacancy of Si", "symbol": "Sn_Ge–v_Si", "charge": 1, "spin_S": "1/2", "method": "Every coupling is calculated by DFT, and not measured, in the plane-wave PAW program VASP 6.6.1 (a patched build), with the tensors as in Szász, Hornos, Marsman and Gali (Phys. Rev. B 88, 075202). Each is under its method's name: the screened hybrid HSE06; DD-PBE0, an unscreened hybrid with a share of 1/ε∞ = 0.081 of exact exchange (with ε∞ from HSE06 in our DFT code); the meta-GGA r²SCAN; or the GGA PBEsol. With less exact exchange a trapped carrier tends to spread further. The cell has 216 sites, on r²SCAN's lattice from our DFT code, with the Γ point alone, a cutoff of 400 eV and the PAW files Ge_GW, Si_GW and Sn_d_GW. The starting structure and the spin came from an earlier search over sites, shapes and spins, in r²SCAN and HSE06 in our DFT code. HSE06 relaxed it at that spin, aiming at forces under 0.05 eV/Å. Each method was then made self-consistent at that one structure and spin, from HSE06's orbitals. To show the one k-point's error, which is probably smaller in the hybrids, PBEsol was also run on a 2×2×2 Monkhorst–Pack mesh. It leaves out the frozen core's polarisation at Ge, Si and Sn. No quadrupole coupling is given for Ge, as the field gradient there depends too much on the PAW file or on spin–orbit coupling. The calculation is scalar-relativistic, with no spin–orbit coupling, and so has no g shift and no orbital term. It has no vibrations either. Nuclear spins, moments and abundances are from EasySpin's table, after Stone (IAEA INDC(NDS)-0658 and 0650).", "lab_check": "For nuclei other than transition-metal guests' own, the method passed its check against 73 measured couplings of 45 centres: HSE06's median error in a coupling's size was 7%, with 65 within 30%. DD-PBE0's was 7%, r²SCAN's 10% and PBEsol's 19%. HSE06's median error in 16 measured quadrupole couplings' sizes was 8%, and 58 of 71 centres had the point group of their source's model. Signs weren't checked, and many of the measured values were read from abstracts or from others' tables. Another 8 measured centres have no finished calculation.", "known_error": "In tests in HSE06 on a few centres, the largest coupling of the atom with the most spin changed by up to 7% in a cell twice as large (5 centres, in SiC, AlN, Si₃N₄ and HfO₂), by up to 3% with a higher cutoff and finer grids (9 centres), and by under 1% when relaxed further (10). In the first two of those tests, weaker couplings changed by up to 11% and 6%. All of those were at the Γ point. For five more centres in smaller cells of InGaZnO₄, In₂O₃ and ZnO, three of them at a mean-value point, the higher cutoff and finer grids changed none by over 4%. In narrower gaps the spin reaches further, and the errors are larger: for Se⁺ in Si, in PBEsol, 512 sites on a mesh changed the nearest Si's coupling by about 20%, and a weaker one by over a factor of two. Each PAW file was tested on a few small radicals or free ions, against all-electron X2C in PySCF in the same functional, with the coupling's operator by our own code. Each isotope below has VASP's error in a for the worst test with s-like spin, and for the worst with pure p or d spin, whose a comes from polarisation alone, where there was such a test. Those errors are percentages of the all-electron HSE06 value, and a positive one lies on the side away from zero. With p or d spin, much of r²SCAN's and PBEsol's difference from HSE06 in a is this error in the core's treatment, so b and the atoms' spins compare the functionals more fairly. The field gradients weren't tested in that way. Quadrupole couplings of B, Zn, Ga, Ge and In may be somewhat off. Searching 61 defects again, with three times the random moves, found a lower state at 7 of their 183 stable charges (4%).", "definitions": "Couplings are for H = S·A·I, with the state's whole spin S, and include the sign of the isotope's magnetic moment. The isotropic part a is the contact term. The axial part b is half of the dipolar principal value of largest size, so an axial tensor has a + 2b along its axis and a − b across it. At g = 2, 28.0 MHz splits a line by 1 mT. Vzz is the electric field gradient's principal value of largest size, and η is |Vxx − Vyy|/|Vzz|. In the methods other than HSE06, b and Vzz are from the principal values whose axes lie nearest to HSE06's. An atom's spin is the net spin, in electrons, of all the space that is nearer to it than to any other atom, so a vacancy's is shared among its neighbours. The parts by angular momentum are those within its PAW sphere, which misses much of a diffuse orbital and can take in some of a neighbour's. Places are in Å from the defect's middle. They and the axes are in the Cartesian frame of the primitive cell below. A small v is a vacancy.", "notes": ["In PBEsol on the mesh a level is partly filled, or a filled one lies above an empty one, so there the state isn't a gapped ground state at this spin.", "In PBEsol the largest coupling of the atom with the most spin differs between the one k-point and the mesh by 24% of the larger, so the other methods' values may be rough too."], "structure_in_HSE06": {"in_words": "One Sn lies 0.80 Å from a 4-fold site of Ge, with 3 Si at 2.68 to 2.71 Å and 3 Ge at 3.18 to 3.21 Å. A 4-fold site of Si is empty, 1.60 Å from the Sn.", "atoms_as_element_x_y_z_spin": ["Sn -0.47 0.47 0.45 -0.01", "Ge 1.77 -1.77 0.96 0.31", "Ge 1.76 0.96 -1.76 0.08", "Ge -0.97 -1.77 -1.77 0.08", "Si -2.24 2.24 -0.53 0.07", "Si 0.55 2.22 2.25 0.01", "Si -2.22 -0.55 2.25 0.01"]}, "spin_on_all_atoms_by_element": {"HSE06": {"Ge": 0.66, "Si": 0.35, "Sn": -0.01}, "DD-PBE0": {"Ge": 0.6, "Si": 0.39, "Sn": 0.0}, "r²SCAN": {"Ge": 0.64, "Si": 0.38, "Sn": -0.01}, "PBEsol": {"Ge": 0.56, "Si": 0.42, "Sn": 0.01}, "PBEsol on the mesh": {"Ge": 0.58, "Si": 0.4, "Sn": 0.01}}, "isotopes": {"¹¹⁹Sn": {"I": "1/2", "γ/2π_MHz/T": -15.966, "natural_abundance_percent": 8.59, "tests_on_radicals": {"with s-like spin": {"all_electron_a_in_HSE06_MHz": -4108, "VASP's_error_percent": {"HSE06": -2, "r²SCAN": -3, "PBEsol": 4}}, "with pure p spin": {"all_electron_a_in_HSE06_MHz": -1134, "VASP's_error_percent": {"HSE06": -9, "r²SCAN": -22, "PBEsol": 8}}, "VASP's_error_in_b_in_HSE06_percent": 0}}, "⁷³Ge": {"I": "9/2", "γ/2π_MHz/T": -1.49, "Q_barn": -0.19, "natural_abundance_percent": 7.73, "tests_on_radicals": {"with s-like spin": {"all_electron_a_in_HSE06_MHz": -209, "VASP's_error_percent": {"HSE06": 1, "r²SCAN": -2, "PBEsol": 1}}, "with pure p spin": {"all_electron_a_in_HSE06_MHz": -60.2, "VASP's_error_percent": {"HSE06": -3, "r²SCAN": -14, "PBEsol": 0}}, "VASP's_error_in_b_in_HSE06_percent": 1}}, "²⁹Si": {"I": "1/2", "γ/2π_MHz/T": -8.465, "natural_abundance_percent": 4.6832, "tests_on_radicals": {"with s-like spin": {"all_electron_a_in_HSE06_MHz": -416, "VASP's_error_percent": {"HSE06": 1, "r²SCAN": -5, "PBEsol": 2}}, "with pure p spin": {"all_electron_a_in_HSE06_MHz": -145, "VASP's_error_percent": {"HSE06": 3, "r²SCAN": -15, "PBEsol": 8}}, "VASP's_error_in_b_in_HSE06_percent": -1}}}, "about_the_shells": "No symmetry was imposed on the runs. The approximate point group has those of the crystal's operations that keep the nearby atoms within 0.07 Å (0.2 Å in a flexible network, if its bonds match), and the main spins and their couplings within 15%, in HSE06 or on a mesh if one was run. Spins and tensors are averaged over it, since the supercell and its k-point often have less symmetry than the defect. Where they split like nuclei by more than that, the group found is too low. A shell is the nuclei of one element that lie about as far from the defect's middle and whose principal values match within about 5% of the largest, by symmetry or by chance. Its values are their mean, and its place, neighbours and axis are those of one of them. Only the defect's own atoms, those with the most spin and the most strongly coupled are given, and none that lies nearly as close to the defect's image in the next cell. The values are for one frozen structure, whose spin can be gathered on fewer atoms than ESR finds. A real centre that hops or tunnels between like distortions shows their average, and one on another of the host's sites may differ.", "approximate_point_group": "Cs", "shells": [{"nucleus": "¹¹⁹Sn", "count": 1, "role": "the defect's own", "caution": "Some of these results are doubtful; see the notes after them.", "place_Å": "-0.47 0.47 0.45", "from_the_nearest_atom_with_the_most_spin_Å": 3.21, "neighbours": "3 Si at 2.68 to 2.71 Å", "spin_on_each_atom": {"HSE06": -0.009, "DD-PBE0": 0.004, "r²SCAN": -0.013, "PBEsol": 0.011, "PBEsol on the mesh": 0.014}, "spin_in_its_sphere_in_HSE06": {"s": -0.005, "p": -0.023, "d": 0.015}, "isotropic_a_MHz": {"HSE06": 213, "DD-PBE0": 94.5, "r²SCAN": 122, "PBEsol": 25.7, "PBEsol on the mesh": -63.2}, "axial_b_MHz": {"HSE06": 13.3, "DD-PBE0": 5.87, "r²SCAN": 15.2, "PBEsol": 1.38, "PBEsol on the mesh": 0.96}, "principal_values_in_HSE06_MHz": [240, 204, 196], "axis_of_b_in_HSE06": "-0.71 0.71 -0.08", "notes_on_the_results": {"caution": ["Between the one k-point and the mesh, PBEsol differs by over a third in this shell's largest hyperfine coupling, so every method is rough there."]}}, {"nucleus": "⁷³Ge", "count": 1, "role": "the one with the most spin in HSE06", "place_Å": "1.77 -1.77 0.96", "neighbours": "3 Si at 2.40 to 2.43 Å", "spin_on_each_atom": {"HSE06": 0.306, "DD-PBE0": 0.243, "r²SCAN": 0.269, "PBEsol": 0.191, "PBEsol on the mesh": 0.157}, "spin_in_its_sphere_in_HSE06": {"s": 0.035, "p": 0.145, "d": -0.001}, "isotropic_a_MHz": {"HSE06": -119, "DD-PBE0": -97.9, "r²SCAN": -105, "PBEsol": -85.7, "PBEsol on the mesh": -63.9}, "axial_b_MHz": {"HSE06": -15.2, "DD-PBE0": -12.0, "r²SCAN": -13.5, "PBEsol": -9.23, "PBEsol on the mesh": -7.48}, "principal_values_in_HSE06_MHz": [-149, -104, -104], "axis_of_b_in_HSE06": "0.57 -0.57 0.60"}, {"nucleus": "²⁹Si", "count": 1, "place_Å": "-2.24 2.24 -0.52", "from_the_nearest_atom_with_the_most_spin_Å": 5.86, "neighbours": "3 Ge at 2.39 to 2.44 Å and 1 Sn at 2.68 Å", "spin_on_each_atom": {"HSE06": 0.07, "DD-PBE0": 0.063, "r²SCAN": 0.07, "PBEsol": 0.053, "PBEsol on the mesh": 0.043}, "spin_in_its_sphere_in_HSE06": {"s": 0.006, "p": 0.028}, "isotropic_a_MHz": {"HSE06": -55.0, "DD-PBE0": -44.5, "r²SCAN": -59.0, "PBEsol": -37.7, "PBEsol on the mesh": -38.9}, "axial_b_MHz": {"HSE06": -9.07, "DD-PBE0": -8.08, "r²SCAN": -8.77, "PBEsol": -6.73, "PBEsol on the mesh": -5.07}, "principal_values_in_HSE06_MHz": [-73.2, -46.3, -45.7], "axis_of_b_in_HSE06": "0.58 -0.58 0.58"}, {"nucleus": "⁷³Ge", "count": 2, "caution": "Some of these results are doubtful; see the notes after them.", "place_Å": "1.76 0.96 -1.76", "from_the_nearest_atom_with_the_most_spin_Å": 3.86, "neighbours": "3 Si at 2.40 to 2.44 Å", "spin_on_each_atom": {"HSE06": 0.08, "DD-PBE0": 0.06, "r²SCAN": 0.071, "PBEsol": 0.048, "PBEsol on the mesh": 0.1}, "spin_in_its_sphere_in_HSE06": {"s": 0.007, "p": 0.037, "d": 0.001}, "isotropic_a_MHz": {"HSE06": -22.6, "DD-PBE0": -17.8, "r²SCAN": -20.3, "PBEsol": -16.0, "PBEsol on the mesh": -34.9}, "axial_b_MHz": {"HSE06": -4.03, "DD-PBE0": -3.05, "r²SCAN": -3.64, "PBEsol": -2.36, "PBEsol on the mesh": -4.69}, "principal_values_in_HSE06_MHz": [-30.7, -18.8, -18.4], "axis_of_b_in_HSE06": "-0.42 -0.60 0.68", "notes_on_the_results": {"caution": ["Between the one k-point and the mesh, PBEsol differs by over a third in this shell's largest hyperfine coupling, so every method is rough there."]}}, {"nucleus": "²⁹Si", "count": 2, "place_Å": "0.49 -3.26 2.35", "from_the_nearest_atom_with_the_most_spin_Å": 2.4, "neighbours": "4 Ge at 2.39 to 2.40 Å", "spin_on_each_atom": {"HSE06": 0.037, "DD-PBE0": 0.035, "r²SCAN": 0.033, "PBEsol": 0.033, "PBEsol on the mesh": 0.024}, "spin_in_its_sphere_in_HSE06": {"s": 0.001, "p": 0.011, "d": 0.003}, "isotropic_a_MHz": {"HSE06": -5.36, "DD-PBE0": -6.16, "r²SCAN": -8.44, "PBEsol": -7.4, "PBEsol on the mesh": -8.63}, "axial_b_MHz": {"HSE06": -4.29, "DD-PBE0": -3.92, "r²SCAN": -3.9, "PBEsol": -3.46, "PBEsol on the mesh": -2.41}, "principal_values_in_HSE06_MHz": [-13.9, -1.83, -0.31], "axis_of_b_in_HSE06": "-0.32 -0.63 0.71"}, {"nucleus": "²⁹Si", "count": 2, "caution": "Some of these results are doubtful; see the notes after them.", "place_Å": "-2.22 -0.55 2.25", "from_the_nearest_atom_with_the_most_spin_Å": 4.37, "neighbours": "3 Ge at 2.39 to 2.44 Å and 1 Sn at 2.71 Å", "spin_on_each_atom": {"HSE06": 0.01, "DD-PBE0": 0.012, "r²SCAN": 0.013, "PBEsol": 0.012, "PBEsol on the mesh": 0.026}, "spin_in_its_sphere_in_HSE06": {"s": 0.001, "p": 0.004}, "isotropic_a_MHz": {"HSE06": -7.98, "DD-PBE0": -6.65, "r²SCAN": -9.11, "PBEsol": -6.15, "PBEsol on the mesh": -23.6}, "axial_b_MHz": {"HSE06": -1.77, "DD-PBE0": -1.82, "r²SCAN": -1.93, "PBEsol": -1.69, "PBEsol on the mesh": -2.84}, "principal_values_in_HSE06_MHz": [-11.5, -6.55, -5.88], "axis_of_b_in_HSE06": "-0.23 -0.54 0.81", "notes_on_the_results": {"caution": ["Between the one k-point and the mesh, PBEsol differs by over a third in this shell's largest hyperfine coupling, so every method is rough there."]}}, {"nucleus": "²⁹Si", "count": 2, "place_Å": "0.47 -6.03 5.11", "from_the_nearest_atom_with_the_most_spin_Å": 6.09, "neighbours": "4 Ge at 2.40 Å", "spin_on_each_atom": {"HSE06": 0.014, "DD-PBE0": 0.014, "r²SCAN": 0.014, "PBEsol": 0.013, "PBEsol on the mesh": 0.01}, "spin_in_its_sphere_in_HSE06": {"s": 0.001, "p": 0.005, "d": 0.001}, "isotropic_a_MHz": {"HSE06": -6.4, "DD-PBE0": -6.07, "r²SCAN": -8.1, "PBEsol": -6.63, "PBEsol on the mesh": -7.79}, "axial_b_MHz": {"HSE06": -1.91, "DD-PBE0": -1.84, "r²SCAN": -1.87, "PBEsol": -1.61, "PBEsol on the mesh": -1.0}, "principal_values_in_HSE06_MHz": [-10.2, -4.63, -4.35], "axis_of_b_in_HSE06": "-0.36 -0.64 0.68"}, {"nucleus": "²⁹Si", "count": 2, "place_Å": "0.45 2.33 -3.23", "from_the_nearest_atom_with_the_most_spin_Å": 6.01, "neighbours": "4 Ge at 2.39 to 2.42 Å", "spin_on_each_atom": {"HSE06": 0.021, "DD-PBE0": 0.02, "r²SCAN": 0.02, "PBEsol": 0.019, "PBEsol on the mesh": 0.019}, "spin_in_its_sphere_in_HSE06": {"s": 0.001, "p": 0.009, "d": 0.001}, "isotropic_a_MHz": {"HSE06": -3.57, "DD-PBE0": -2.9, "r²SCAN": -5.96, "PBEsol": -3.15, "PBEsol on the mesh": -7.23}, "axial_b_MHz": {"HSE06": -3.27, "DD-PBE0": -3.04, "r²SCAN": -3.13, "PBEsol": -2.8, "PBEsol on the mesh": -2.15}, "principal_values_in_HSE06_MHz": [-10.1, -0.58, -0.02], "axis_of_b_in_HSE06": "0.43 -0.60 0.67"}], "agreement_between_methods": {"about": "Each is against HSE06. The overlap is 1 − Σ|s − s′|/Σ(|s| + |s′|) over all atoms, and is 1 where their spins are the same. The counts and the mean are over the shells above that have a principal value of 5 MHz or more in HSE06, and the mean is of the changes' sizes, in the principal value whose axis lies nearest to that of HSE06's largest.", "DD-PBE0": {"overlap_of_the_atoms'_spins": 0.88, "shells_with_the_same_sign_of_a": "8 of 8", "same_strongest_shell": false, "mean_change_in_the_largest_principal_value_percent": 18}, "r²SCAN": {"overlap_of_the_atoms'_spins": 0.92, "shells_with_the_same_sign_of_a": "8 of 8", "same_strongest_shell": true, "mean_change_in_the_largest_principal_value_percent": 16}, "PBEsol": {"overlap_of_the_atoms'_spins": 0.77, "shells_with_the_same_sign_of_a": "8 of 8", "same_strongest_shell": false, "mean_change_in_the_largest_principal_value_percent": 27}}, "host_crystal": {"space_group": "F-43m", "primitive_cell_Å": ["2.7734 -2.7734 0.0000", "-2.7734 0.0000 -2.7734", "2.7734 2.7734 0.0000"], "supercell_matrix": [[3, 6, 3], [3, 0, 3], [3, 0, -3]], "nearest_image_Å": 16.6}, "run_times": ["a rough start in PBEsol or PBEsol+U, an HSE06 relaxation, and the couplings in HSE06 and then in the three other methods, and in PBEsol on a mesh, in VASP (215 atoms): 20,495 s on 32 vCPUs (AMD EPYC)."]}